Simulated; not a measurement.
{"formula": "TaON", "space_group": "C2/m", "property": "point defect", "of": {"defect": "S on N's site", "site": ["N", "4i", 0.0543, 0, 0.863]}, "method": {"name": "r²SCAN supercell at one k-point, searched from several starting structures in PBEsol, relaxed in VASP, given its energies by single points in our DFT code, corrected for its size, and set against HSE06's band edges", "program": "VASP 6.6.1 for the supercells' structures, with our DFT code for their energies, our DFT code for the band edges and the permittivity, and pydefect 0.10.1 for the correction", "known_error": "Twenty donors' levels were 0.15 eV from measured ones on average, but the seven deeper than 0.1 eV were 0.4 off and the worst 1.4; formation energies were 0.5 eV off for Schottky and Frenkel pairs, nearly all in halides, and a like calculation of neutral oxygen vacancies was 0.8 eV off. All those tests but the oxygen vacancies' had VASP's energies for the supercells, and not our DFT code's. The cells weren't relaxed again in our DFT code, which would usually change the energies only slightly."}, "notes": ["Charges from +1 to −1 were calculated, in a supercell of 72 atoms whose images lie 9.7 Å apart. There, at one mean-value k-point, away from Γ, VASP relaxed nine defect structures with PBEsol, and then, with r²SCAN, the best at each charge that the defect held. A relaxation stops, often at its first step in the second functional, once it is predicted to gain under 4 meV more in the first or 8 meV in the second, and that gain is counted. One that runs out of steps may have up to 50 meV left. The size correction (after Kumagai and Oba) uses a static permittivity of 31 to 41 by axis. Of two sites it is on the one that is lowest at a charge of +1, by 0.50 eV in PBEsol. Its other charges were started only there, and on another site its levels may differ.", "Only the nearest neighbours are listed, so longer bonds may be left out. In such a compound of Ta, HSE06's gap may be too wide as well as too narrow, and the levels' depths err with it. The edges' error also passes into the formation energies of charged states, and of those with a shallow or localised carrier.", "The remaining notes are on the crystal's structure and ground state.", "A real form can lie above another if it is made at high pressure or temperature. DFT can also misrank two forms, as r²SCAN puts rutile above anatase, and hcp Co above bcc.", "The gap in r²SCAN is typically 20 to 30% too narrow, by our tests."], "caution": "Some of these results are doubtful; see the notes after them.", "values": {"host_band_gap_eV": 3.38, "stable_charges": [1, 0], "further_charges_may_be_stable": true, "transition_levels": [{"charges": "+1/0", "above_valence_band_eV": 3.36, "below_conduction_band_eV": 0.01, "kind": "shallow donor"}], "formation_energy_with_fermi_level_at_valence_band_top_eV": {"+1": -0.93, "0": 2.43}, "formation_energy_with_fermi_level_in_mid_gap_eV": 0.76, "growth_for_these_energies": {"favours_the_defect": "most", "chemical_potentials_from_elements_at_0_K_eV": {"S": -1.03, "N": -1.11}, "in_equilibrium_with": ["solid Ta₃O₆N from the Materials Project", "solid TaN from the Materials Project", "solid Ta₂₇S₅₀ from the Materials Project"]}}, "structure": {"cell": {"a": 13.063, "b": 3.857, "c": 6.722, "beta": 107.68}, "sites": [["Ta", "4i", 0.1023, 0, 0.2078], ["Ta", "4i", 0.1885, 0, 0.8049], ["O", "4i", 0.1403, 0, 0.5065], ["O", "4i", 0.3649, 0, 0.7892], ["N", "4i", 0.0543, 0, 0.863], ["N", "4i", 0.2586, 0, 0.1476]], "relaxed_in": "r²SCAN", "starting_structure": "a measured one from the Crystallography Open Database"}, "ground_state": {"method": "r²SCAN", "program": "our DFT code", "energy_above_hull_meV_per_atom": 42, "magnetic_order": "none"}, "notes_on_the_results": {"notes": ["Aligned by the mean electrostatic potential, HSE06's valence-band top lies 0.51 eV below r²SCAN's, and its conduction-band bottom 0.24 eV above r²SCAN's, whose gap is 2.63 eV with the supercell's settings. These values leave out spin–orbit coupling, which hardly changes the ground state's gap. Unless it is said below, a deep level stays put while those edges move, so its depth changes by that edge's shift.", "The formation energies and levels are from single points in our DFT code with r²SCAN, at the same k-point, on the structures that VASP relaxed: the perfect cell's and the defect's at charges of +1 and −1. The elements' energies are our DFT code's too, as the chemical potentials are. The structures, the spins, the orbitals that decide which states count and the band masses are VASP's. So are r²SCAN's own gap and band edges above.", "The level (+1/0) is shallow: no deeper state of its electron was found by a search that began in PBEsol, and a hydrogen-like model with a calculated band mass of 1.2 free-electron masses binds it by roughly 0.014 eV.", "At a charge of +1, it has 3 Ta at 2.28 to 2.56 Å, where N had 3 Ta at 1.91 to 2.21 Å, and lies 0.3 Å off the site.", "At a charge of −1 the extra electrons spread widely from each of the search's usual starting structures that settled in PBEsol, whose conduction band lies too low. So four distorted starting structures were relaxed again at a k-point where that band lies 0.36 eV higher. None gave a settled structure with those electrons localised in the gap. A DX centre isn't ruled out.", "These further numbers aren't settled. A state at a charge of −1 isn't counted, since a carrier is too loosely held for this method to be trusted on its energy. If it is counted, then by r²SCAN's own states, at +1 and −1, (+1/−1) lies 0.11 eV below the conduction-band bottom. A carrier in a wide orbital is counted from its band edge there, and moves with it from r²SCAN to HSE06. The energy of so spread an electron depends on the cell. At its one k-point, the perfect crystal's lowest empty level lies 0.10 eV above the conduction-band bottom.", "N₂ and O₂ are taken as no richer than at 1000 K and 1 bar, and all else is at 0 K. With the Fermi level less than 0.93 eV above the valence-band top its energy is below zero, so it would form until it had pushed the Fermi level back.", "The remaining notes are on the crystal's structure and ground state.", "The crystal lies 42 meV per atom above another structure of this formula, a measured one (COD 1525454) in space group P2_1/c."]}, "run_times": {"this_property": ["Our DFT code, r²SCAN single point, 4 runs: from 8 s (12 atoms, 72 k-points) to 63 s (72 atoms, 1 k-point, charged cell) on 4 vCPUs, summing to 2.6 min.", "Our DFT code, HSE06 single point with band energies (12 atoms, 72 k-points, bands at 7 k-points): 78 s on 16 vCPUs (AMD EPYC).", "Our DFT code, r²SCAN single point with band energies (12 atoms, 135 k-points, bands at 4 k-points): 10 s on 4 vCPUs (AMD EPYC).", "Our DFT code, r²SCAN DFPT Γ-point phonons, permittivity and Born charges with their ground state (12 atoms, 96 k-points, further k-points of its own for the field's response): 35 s on 16 vCPUs (AMD EPYC).", "pydefect, finite-size charge corrections, 12 runs: 2 to 3 s each on 4 vCPUs, summing to 31 s.", "Its runs, timed or not, include those on the perfect crystal, and any on an element, but not those behind its hull of competing phases."]}}